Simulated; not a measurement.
{"formula": "Ba3Lu4O9", "space_group": "R3", "property": "electronic permittivity and Born charges", "method": {"name": "HSE06 perturbation theory, with the ions held, on the structure from r²SCAN", "program": "dft", "known_error": "In our tests of HSE06 on 19 crystals without moments, the electronic permittivity was typically 2% from the measured one, and at worst 35% too low."}, "notes": ["The indices and the reflectance, at normal incidence, hold well below the gap and above the vibrations, and the polarisability is by Clausius and Mossotti's relation. A single permittivity is a mean over directions, and the single index and the reflectance follow from the mean electronic permittivity. The principal indices are listed lowest first, and the birefringence is their spread.", "Tensors have x along a and y in the plane of a and b, and a Born tensor is that of the atom at its site's listed position, with a row for each direction of the field. An element's sites are numbered in the structure's order.", "The structure's stability wasn't tested in HSE06.", "The remaining notes are on the crystal's structure and ground state.", "The gap in r²SCAN is typically 20 to 30% too narrow, by our tests."], "values": {"electronic_permittivity": 3.76, "refractive_index": 1.94, "principal_refractive_indices": [1.929, 1.929, 1.957], "birefringence": 0.028, "reflectance_below_the_gap": 0.102, "electronic_polarisability_Å3_per_formula_unit": 29.5, "electronic_permittivity_tensor": [[3.72, 0, 0], [0, 3.72, 0], [0, 0, 3.83]], "born_charges_e": [{"site": "Ba1", "mean": 2.69, "tensor": [[2.84, 0, 0], [0, 2.84, 0], [0, 0, 2.39]]}, {"site": "Ba2", "mean": 2.67, "tensor": [[2.79, 0, 0], [0, 2.79, 0], [0, 0, 2.44]]}, {"site": "Ba3", "mean": 2.77, "tensor": [[2.95, -0.01, 0], [0.01, 2.95, 0], [0, 0, 2.4]]}, {"site": "Lu1", "mean": 3.76, "tensor": [[3.57, 0.04, 0], [-0.04, 3.57, 0], [0, 0, 4.15]]}, {"site": "Lu2", "mean": 3.39, "tensor": [[3.25, -0.02, 0], [0.02, 3.25, 0], [0, 0, 3.67]]}, {"site": "Lu3", "mean": 3.4, "tensor": [[3.23, -0.02, 0], [0.02, 3.23, 0], [0, 0, 3.74]]}, {"site": "Lu4", "mean": 3.72, "tensor": [[3.44, 0.02, 0], [-0.02, 3.44, 0], [0, 0, 4.27]]}, {"site": "O1", "mean": -2.56, "tensor": [[-2.77, -0.42, 0.35], [-0.44, -2.29, 0.25], [0.49, 0.27, -2.61]]}, {"site": "O2", "mean": -2.46, "tensor": [[-2.63, -0.42, 0.48], [-0.42, -2.23, 0.02], [0.48, 0.03, -2.54]]}, {"site": "O3", "mean": -2.45, "tensor": [[-2.67, 0.39, -0.25], [0.42, -2.13, 0.43], [-0.28, 0.41, -2.54]]}]}, "structure": {"cell": {"a": 5.999, "c": 24.866}, "sites": [["Ba", "3a", 0, 0, 0], ["Ba", "3a", 0, 0, 0.1617], ["Ba", "3a", 0, 0, 0.5829], ["Lu", "3a", 0, 0, 0.2987], ["Lu", "3a", 0, 0, 0.4234], ["Lu", "3a", 0, 0, 0.7373], ["Lu", "3a", 0, 0, 0.8623], ["O", "9b", 0.0009, 0.5413, 0.5808], ["O", "9b", 0.0137, 0.4429, 0.0247], ["O", "9b", 0.1133, 0.7645, 0.4684]], "relaxed_in": "r²SCAN", "starting_structure": "a calculated one from the Materials Project"}, "ground_state": {"method": "r²SCAN", "program": "dft", "energy_above_hull_meV_per_atom": 0, "magnetic_order": "none"}, "run_times": {"this_property": ["HSE06 single point (16 atoms, 16 k-points): 41 s on 16 vCPUs (Intel Xeon).", "HSE06 DFPT permittivity and Born charges with their ground state (16 atoms, 16 k-points): 4.8 min on 16 vCPUs (Intel Xeon).", "Together these used 87 vCPU-minutes."]}}